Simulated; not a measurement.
{"formula": "SrRhIrSn2", "space_group": "P4/nmm", "property": "band gap", "method": {"name": "HSE06, without phonons or spin–orbit coupling", "program": "dft", "known_error": "In our tests HSE06 closed several narrow gaps, of up to 0.3 eV, and an optical one of 0.75 eV. A zero can also be false where the real crystal has a lower symmetry."}, "values": {"band_gap_eV": 0.0, "band_gap_with_spin_orbit_eV": null}, "structure": {"origin_choice": 2, "cell": {"a": 4.502, "c": 10.92}, "sites": [["Sr", "2c", 0.25, 0.25, 0.2428], ["Rh", "2c", 0.25, 0.25, 0.6291], ["Ir", "2a", 0.75, 0.25, 0], ["Sn", "2b", 0.75, 0.25, 0.5], ["Sn", "2c", 0.25, 0.25, 0.8719]], "relaxed_in": "r²SCAN", "starting_structure": "a calculated one from the Open Quantum Materials Database"}, "ground_state": {"method": "r²SCAN", "program": "dft", "energy_above_hull_meV_per_atom": 30, "band_gap_eV": 0.0, "band_gap_with_spin_orbit_eV": 0.0, "magnetic_order": "none"}, "notes_on_the_results": {"notes": ["HSE06 with spin–orbit coupling wasn't run, since so plain a metal would have no gap with it either.", "The remaining notes are on the crystal's structure and ground state.", "The crystal lies 30 meV per atom above another structure of this formula, one from OQMD in space group P4/nmm too but with its atoms arranged differently."]}, "run_times": {"this_property": ["HSE06 single point with band energies (10 atoms, 72 k-points, bands at 6 k-points): 39 s on 16 vCPUs (Intel Xeon)."]}}